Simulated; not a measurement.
{"formula": "CaMnOSe", "space_group": "Pca2_1", "property": "Bader charges", "method": {"name": "r²SCAN, with Bader's analysis of the density", "program": "our DFT code", "known_error": "In our tests on over 100 crystals, our DFT code's and VASP's mean charges of an element differed by 0.01 e in the median, and by about 0.3 e at most, in perchlorates, where our DFT code's match a calculation with all the electrons."}, "notes": ["A Bader charge is not an oxidation state: in a salt it's usually smaller, and in an alloy it also counts how the atoms share the space.", "Our own script averages the atoms' charges, and gives any maximum of the density on a bond between two like atoms of a non-metal or metalloid to those atoms.", "The remaining notes are on the crystal's structure and ground state.", "r²SCAN can choose the wrong magnetic order, or give one to a crystal that really has none."], "caution": "The crystal's structure or ground state is in some doubt; see the notes after the results.", "structure": {"cell": {"a": 5.963, "b": 9.027, "c": 5.845}, "sites": [["Ca", "4a", 0.0055, 0.1722, 0], ["Mn", "4a", 0.1028, 0.435, 0.3944], ["O", "4a", 0.0907, 0.4179, 0.0462], ["Se", "4a", 0.0107, 0.8368, 0.0006]], "relaxed_in": "r²SCAN", "starting_structure": "a calculated one from the Open Quantum Materials Database"}, "values": {"mean_charges_e": {"Ca": 1.52, "Mn": 1.34, "O": -1.42, "Se": -1.44}, "mean_basin_volumes_Å3": {"Ca": 13.4, "Mn": 13.1, "O": 15.4, "Se": 36.8}}, "ground_state": {"method": "r²SCAN", "program": "our DFT code", "energy_above_hull_meV_per_atom": 7, "magnetic_order": "antiferromagnetic"}, "notes_on_the_results": {"notes": ["The remaining notes are on the crystal's structure and ground state.", "A non-collinear magnetic order, of which none was calculated, is likely to be lower.", "Without a U, the gap in r²SCAN of a compound with moments on an open d shell can be several times too narrow."]}, "run_times": {"this_property": ["Our DFT code, r²SCAN single point with Bader charges (16 atoms, 120 k-points, spin-polarised): 48 s on 16 vCPUs (AMD EPYC)."]}}